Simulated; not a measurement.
{"formula": "Rb3Tl3GeI8", "space_group": "R-3m", "property": "electric field gradients and quadrupole couplings", "method": {"name": "r²SCAN+rVV10", "program": "dft", "known_error": "In our tests on 74 crystals, 83 quadrupole couplings of various elements lay typically 10% from the measured ones, and within 25% four times in five, though small ones can be far off."}, "notes": ["The gradients are for atoms at rest. Vzz is the tensor's principal value of largest size. A coupling is the size of eQVzz/h, for the isotope's tabulated quadrupole moment Q (Stone, IAEA, INDC(NDS)-0833, 2021). A site's number counts its element's sites in the structure's order.", "Spin–orbit coupling is left out, which can move the gradients at and beside Tl and I. In our tests it moved some heavy elements' by next to nothing, and Bi's in Bi₂Se₃ by over half.", "We haven't compared a gradient at Tl with measurement, so the known error doesn't cover it.", "The remaining notes are on the crystal's structure and ground state.", "Without spin–orbit coupling, the gap in r²SCAN+rVV10 of a halide of Tl or Pb is typically about 10% too narrow.", "With spin–orbit coupling a gap in r²SCAN+rVV10 is usually too narrow, so it needn't be nearer the real one than the gap without."], "caution": "Some of these results are doubtful; see the notes after them.", "values": {"sites": {"Rb": {"Vzz_1e21_V_per_m2": 2.2, "asymmetry": 0.56, "isotope": "87Rb", "quadrupole_coupling_size_MHz": 7.12, "highest_NQR_line_MHz": 3.74}, "Tl": {"Vzz_1e21_V_per_m2": 4.55, "asymmetry": 0.92}, "Ge": {"Vzz_1e21_V_per_m2": -0.198, "asymmetry": 0.0, "isotope": "73Ge", "quadrupole_coupling_size_MHz": 0.939, "highest_NQR_line_MHz": 0.156}, "I1": {"Vzz_1e21_V_per_m2": -2.08, "asymmetry": 0.0, "Vzz_axis": "along c", "isotope": "127I", "quadrupole_coupling_size_MHz": 34.6, "highest_NQR_line_MHz": 10.4}, "I2": {"Vzz_1e21_V_per_m2": 17.9, "asymmetry": 0.11, "Vzz_axis": "towards a neighbouring Ge", "isotope": "127I", "quadrupole_coupling_size_MHz": 297, "highest_NQR_line_MHz": 88.9}}}, "structure": {"cell": {"a": 10.142, "c": 23.671}, "sites": [["Rb", "9d", 0.5, 0, 0.5], ["Tl", "9e", 0.5, 0, 0], ["Ge", "3b", 0, 0, 0.5], ["I", "6c", 0, 0, 0.2538], ["I", "18h", 0.142, 0.858, 0.5744]], "relaxed_in": "r²SCAN+rVV10", "starting_structure": "a calculated one from the Alexandria database"}, "ground_state": {"method": "r²SCAN+rVV10", "program": "dft", "energy_above_hull_meV_per_atom": 47, "magnetic_order": "none"}, "notes_on_the_results": {"notes": ["By Löwdin's projections, I1's p orbital along the axis of Vzz holds 1.85 electrons, and the two across it 1.82 each on average; I2's p orbital along the axis of Vzz holds 1.71 electrons, and the two across it 1.84 each on average. These counts move charge from anions to cations, so they compare only between sites with like neighbours, and to about 0.03 electron. In our tests an imbalance of under 0.2 electron followed the gradient poorly.", "Where the asymmetry is near 1, Vzz's sign and axis say little."]}, "run_times": {"this_property": ["r²SCAN+rVV10 single point with electric field gradients (15 atoms, 4×4×4 k-mesh): 29 s on 4 vCPUs (AMD EPYC).", "r²SCAN+rVV10 single point (15 atoms, 4×4×4 k-mesh): 47 s on 4 vCPUs (AMD EPYC).", "Together these used 5.1 vCPU-minutes."]}}